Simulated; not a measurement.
{"material": "amorphous Sb₁₅S₈₅", "family": "selector and phase-change alloys", "design": {"base": "S", "second": "Sb", "second_percent": 15, "third": null, "third_percent": 0, "fourth": null, "fourth_percent": 0}, "nominal_atomic_percent": {"S": 85.0, "Sb": 15.0}, "method": "One cell of this glass. A learned potential (a NEP) made a melt of about 100 atoms at 1400 K. The DFT code then cooled it on r²SCAN+rVV10's own forces, from 1200 to 300 K at 14 K/ps under 0.3 GPa, at Γ, with large-core PAW datasets, a cutoff of 300 eV, a smearing of 0.15 eV, steps of 7 fs and a loose convergence of the electrons. It then relaxed the atoms and the volume at 0 K, with its usual datasets. One cell's values scatter about the glass's. The load was chosen to bring six trial glasses near their measured densities when a learned potential cooled them. So fast a quench leaves more disorder than a real glass has, and the composition may really crystallise or unmix. The DFT code calculated the cells in r²SCAN+rVV10 at Γ, without spin. A cell counts as relaxed if no force is over 0.15 eV/Å. A learned potential proposes how the ions follow a strain or a field, and directions in which it slides are pinned. That can leave one cell's modulus a fifth too high. The moduli are Voigt's averages, an upper bound. Neighbours are counted within 0.4 Å of the sum of their covalent radii but not across four-membered rings, and their means are over the atoms. The mean bond length averages each kind of bond's median. The formation energy is from the elements' crystals, in the same build and at the same cutoff but on their own k-meshes, with no correction. The electrons' responses are plain r²SCAN's. ε∞ and the Born charges are by perturbation theory, on a shifted 2×2×2 mesh. The spectrum is the DFT code's, of independent electrons on a 2×2×2 mesh, with the empty bands raised by HSE06's shift. Tauc's line is fitted where α is 100,000 to 400,000 per cm. The index is at 1550 nm, from that spectrum alone. The index leaves out the defects' absorption, below the Tauc gap or under 0.25 eV in r²SCAN. From that cut up to the foot of the range of Tauc's fit, or to 0.2 eV above the cut if that is higher, ε₂ is capped by a curve of Tauc's form, (1 − cut/E)², which is scaled to meet the spectrum there, so that ε₂ falls to zero with no step. That shape is a choice. The cut, and the share of ε₂ that the cap keeps, are the whole glass's. A nearly gapless cell's index can be a fifth from the others'. In plain r²SCAN this cell's gap is 1.86 eV at Γ, but 1.78 eV on the spectrum's mesh, so a gap at Γ overstates its band gap.", "check_against_measurements": "None of these values has been checked against measurements.", "atoms_in_the_cell": {"S": 83, "Sb": 14}, "density_g_per_cm3": 2.68, "youngs_modulus_gpa": null, "mean_coordination": 2.144, "mean_bond_length_angstrom": 2.231, "formation_energy_ev_per_atom": -0.028, "static_dielectric_constant": 6.745, "refractive_index": 2.253, "tauc_gap_ev": null, "bulk_modulus_gpa": null, "shear_modulus_gpa": null, "electronic_dielectric_constant": 5.25, "hse06_gap_between_levels_at_gamma_ev": 2.491, "failures": [], "structure_relaxed_by_dft": {"cubic_cell_side_angstrom": 13.933, "positions_angstrom": {"S": [[10.395, 2.614, 1.549], [4.905, 4.904, 11.509], [6.326, 11.928, 12.751], [1.293, 8.932, 8.474], [13.175, 5.975, 10.796], [0.811, 4.64, 1.722], [13.861, 4.124, 5.826], [10.318, 2.997, 4.963], [11.041, 6.359, 5.614], [12.243, 9.05, 9.785], [9.937, 8.13, 1.452], [6.583, 10.951, 6.54], [8.514, 10.713, 7.018], [2.173, 13.662, 5.505], [4.24, 7.641, 5.688], [12.561, 7.828, 11.417], [2.645, 2.225, 9.769], [1.515, 13.674, 12.558], [11.567, 10.884, 1.767], [0.105, 0.858, 13.612], [12.978, 12.366, 4.521], [5.844, 10.855, 11.033], [6.71, 1.095, 2.685], [3.286, 13.874, 13.483], [10.657, 0.094, 6.743], [3.834, 2.329, 3.781], [8.262, 12.463, 4.027], [13.588, 6.088, 0.833], [11.799, 8.798, 1.95], [11.802, 5.859, 7.486], [4.717, 4.747, 7.655], [5.34, 8.224, 8.988], [4.681, 6.604, 2.206], [1.815, 3.686, 0.2], [0.061, 10.119, 9.615], [9.34, 5.736, 13.164], [5.279, 0.198, 6.487], [13.286, 9.284, 5.776], [2.623, 10.322, 12.055], [13.773, 5.815, 7.04], [13.216, 11.543, 0.788], [7.822, 0.554, 4.326], [4.097, 1.732, 12.606], [7.875, 5.597, 9.372], [8.903, 10.463, 10.55], [6.449, 4.695, 4.791], [9.903, 0.378, 10.013], [8.341, 3.067, 11.507], [4.738, 0.64, 3.023], [7.32, 8.184, 3.787], [0.361, 2.792, 12.964], [10.628, 1.275, 13.917], [6.896, 10.578, 0.26], [2.327, 8.276, 11.689], [6.614, 11.404, 4.42], [8.968, 0.107, 13.801], [12.166, 11.03, 5.863], [3.6, 10.622, 3.379], [9.156, 8.876, 4.416], [13.283, 1.566, 9.718], [9.098, 8.488, 9.999], [3.85, 10.93, 1.344], [13.483, 13.456, 9.352], [13.013, 10.948, 12.739], [9.146, 8.803, 6.482], [11.496, 4.764, 10.86], [1.706, 9.903, 3.483], [1.743, 7.862, 3.108], [6.312, 5.643, 1.397], [5.755, 1.948, 13.742], [11.068, 4.649, 12.867], [13.397, 1.595, 3.607], [1.212, 9.681, 6.559], [7.668, 2.34, 7.461], [3.828, 11.174, 10.671], [0.89, 2.463, 8.684], [9.71, 10.897, 12.392], [5.17, 9.531, 0.627], [9.724, 7.742, 13.352], [6.406, 0.78, 8.067], [11.412, 12.033, 12.063], [2.948, 5.525, 8.324], [3.011, 7.289, 13.366]], "Sb": [[10.073, 2.013, 8.158], [2.668, 4.605, 10.608], [10.952, 1.131, 3.463], [1.065, 8.119, 0.746], [3.356, 1.756, 6.174], [7.336, 0.95, 12.091], [13.779, 0.429, 5.801], [11.177, 12.639, 8.734], [6.118, 6.867, 7.087], [6.434, 3.654, 9.94], [7.937, 5.837, 3.227], [4.154, 5.534, 4.409], [12.032, 4.576, 4.19], [6.892, 7.424, 10.696]]}}, "notes_on_the_results": {"why_null": "Values of tauc_gap_ev that aren't known to be sound are left out. Values of youngs_modulus_gpa, bulk_modulus_gpa and shear_modulus_gpa that aren't known to be sound are left out."}, "run_times": ["melt and quench on a learned NEP in LAMMPS, and an anneal on PET-MAD-S 1.6, of which only 4 hot melts are used here, 6 runs (97 to 104 atoms): 1,121 to 1,976 s each on 4 vCPUs (AMD EPYC).", "r²SCAN+rVV10 dynamics in the DFT code, for one of a quench's four stages, 16 runs (97 to 104 atoms): 241 to 417 s each on one H100.", "r²SCAN+rVV10 relaxation, 4 runs (97 to 104 atoms): 73 to 265 s each on 8 vCPUs (AMD EPYC, Intel Xeon).", "r²SCAN optical spectrum and HSE06 levels in the DFT code, 4 runs (97 to 104 atoms): 73 to 302 s each on 16 vCPUs (AMD EPYC, Intel Xeon).", "r²SCAN+rVV10 elastic constants in the DFT code, with the ions' moves proposed by the learned potential PET-MAD-S 1.6, 4 runs (97 to 104 atoms): 216 to 280 s each on 16 vCPUs (AMD EPYC, Intel Xeon).", "r²SCAN response to a field in the DFT code, 4 runs (97 to 104 atoms): 14 to 16 s each on one H100.", "r²SCAN+rVV10 force constants in the DFT code, along moves proposed by the learned potential PET-MAD-S 1.6, 4 runs (97 to 104 atoms): 148 to 380 s each on 16 vCPUs (Intel Xeon)."]}